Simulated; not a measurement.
{"formula": "Hf4ZrMo", "space_group": "C2/m", "property": "Bader charges", "method": {"name": "r²SCAN, with Bader's analysis of the density", "program": "our DFT code", "known_error": "In our tests on over 100 crystals, our DFT code's and VASP's mean charges of an element differed by 0.01 e in the median, and by about 0.3 e at most, in perchlorates, where our DFT code's match a calculation with all the electrons."}, "notes": ["Sites are numbered by element in the order of the structure's list, and are given only where an element's atoms differ by 0.05 e or more.", "A Bader charge is not an oxidation state: in a salt it's usually smaller, and in an alloy it also counts how the atoms share the space.", "Our own script averages the atoms' charges, and gives any maximum of the density on a bond between two like atoms of a non-metal or metalloid to those atoms.", "Electrons between the atoms, as in an electride, count as an atom's unless the density has a maximum there.", "The values leave out spin–orbit coupling."], "values": {"mean_charges_e": {"Hf": 0.32, "Zr": 0.41, "Mo": -1.69}, "charges_of_unlike_sites_e": {"Hf1": 0.38, "Hf2": 0.26}, "mean_basin_volumes_Å3": {"Hf": 20.7, "Zr": 20.7, "Mo": 24.3}}, "structure": {"cell": {"a": 10.956, "b": 3.388, "c": 7.371, "beta": 110.93}, "sites": [["Hf", "4i", 0.3332, 0, 0.1943], ["Hf", "4i", 0.3557, 0, 0.6399], ["Zr", "2a", 0, 0, 0], ["Mo", "2c", 0, 0, 0.5]], "relaxed_in": "r²SCAN", "starting_structure": "a calculated one from the Alexandria database"}, "ground_state": {"method": "r²SCAN", "program": "our DFT code", "energy_above_hull_meV_per_atom": 66, "magnetic_order": "none"}, "run_times": {"this_property": ["Our DFT code, r²SCAN single point with Bader charges (6 atoms, 800 k-points): 52 s on 4 vCPUs (AMD EPYC)."]}}